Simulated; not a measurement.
{"formula": "Hg2PaF6", "space_group": "P-31m", "property": "electric field gradients and quadrupole couplings", "method": {"name": "r²SCAN", "program": "dft", "known_error": "These runs use's own PAW data, which differ from the ground state's."}, "notes": ["The gradients are for atoms at rest. Vzz is the tensor's principal value of largest size. A coupling is the size of eQVzz/h, for the isotope's tabulated quadrupole moment Q (Stone, IAEA, INDC(NDS)-0833, 2021).", "Spin–orbit coupling is left out, which can move the gradients at and beside Hg and Pa. In our tests it moved some heavy elements' by next to nothing, and Bi's in Bi₂Se₃ by over half.", "We haven't compared a gradient at Hg with measurement, so the known error doesn't cover it.", "The remaining notes are on the crystal's structure and ground state.", "Few compounds of Pa have been made, so a missing competing phase is likelier than usual."], "caution": "Some of these results are doubtful; see the notes after them.", "values": {"sites": {"Hg": {"Vzz_1e21_V_per_m2": 1.07, "asymmetry": 0.0, "Vzz_axis": "along c", "isotope": "201Hg", "quadrupole_coupling_size_MHz": 10.1, "highest_NQR_line_MHz": 5.03}, "Pa": {"Vzz_1e21_V_per_m2": null}, "F": {"Vzz_1e21_V_per_m2": 3.32, "asymmetry": 0.3}}}, "structure": {"cell": {"a": 5.015, "c": 7.385}, "sites": [["Hg", "2c", "1/3", "2/3", 0], ["Pa", "1b", 0, 0, 0.5], ["F", "6k", 0.3322, 0, 0.326]], "relaxed_in": "r²SCAN", "starting_structure": "a calculated one from the Alexandria database"}, "ground_state": {"method": "r²SCAN", "program": "dft", "energy_above_hull_meV_per_atom": 38, "magnetic_order": "none"}, "notes_on_the_results": {"notes": ["In 10²¹ V/m², Vzz comes out as −32.8 (asymmetry 0.00) at Pa. That isn't given as a value, since the f shell may be partly filled, and this calculation can't be relied on for which of its orbitals are filled.", "At F, a coarser mesh of k-points may change the gradient by up to a quarter, or by 0.04 × 10²¹ V/m² where it is small.", "The remaining notes are on the crystal's structure and ground state.", "The crystal's relaxation moved far from the starting structure.", "r²SCAN puts the filled 5f levels of protactinium too high and the empty ones too low, which can close a gap. Such salts are usually insulators, so the real crystal may well have a gap."]}, "run_times": {"this_property": ["r²SCAN single point with electric field gradients (9 atoms, 2,816 k-points): 46 s on 4 vCPUs (Intel Xeon).", "r²SCAN single point with electric field gradients on a coarser k-mesh as a check (9 atoms, 1,296 k-points): 26 s on 4 vCPUs (Intel Xeon).", "Together these used 4.8 vCPU-minutes."]}}